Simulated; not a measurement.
{"formula": "Zr5SiSb3", "space_group": "P6_3/mcm", "property": "dilute substitutional solute", "of": {"solute": "B", "on_the_site_of": "Si"}, "method": {"name": "r²SCAN supercell, relaxed in a fixed cell and corrected for its strain", "program": "dft", "known_error": "In pure non-magnetic metals, plain r²SCAN missed 22 measured heats of solution by 0.13 eV on average and up to 0.5, 32 changes of volume by 0.6 Å³ and up to 3.8, with transition metals' the worst, and 18 bindings with a vacancy by 0.07 eV and up to 0.2, and all three heats at saturation were 0.3 to 0.7 eV too high; no compound was checked."}, "notes": ["One atom of B took the place of one of Si in a supercell of 54 atoms that repeats every 10.4 Å, and the atoms were relaxed in the fixed cell.", "The values leave out spin–orbit coupling."], "values": {"replaces": "Si", "heat_of_solution_from_its_element_eV": -1.27, "chemical_potential_of_the_replaced_atom_for_that_heat_from_its_element_eV": -1.56, "heat_of_solution_at_saturation_eV": 0.26, "change_of_volume_Å3_per_solute_atom": -7.6}, "structure": {"cell": {"a": 8.642, "c": 5.837}, "sites": [["Zr", "4d", "1/3", "2/3", 0], ["Zr", "6g", 0.26, 0, 0.25], ["Si", "2b", 0, 0, 0], ["Sb", "6g", 0.6047, 0, 0.25]], "relaxed_in": "r²SCAN", "starting_structure": "a calculated one from the Materials Project"}, "ground_state": {"method": "r²SCAN", "program": "dft", "energy_above_hull_meV_per_atom": 0, "magnetic_order": "none"}, "notes_on_the_results": {"notes": ["Its heat of solution on Si is −1.27 eV, counted from α-rhombohedral B (space group R-3m), so dissolving it gives off heat. That is for the growth of the host that favours the solute most, with a chemical potential, counted from the element at 0 K, of −1.56 eV for Si, in equilibrium with solid Zr₁₀Sb₇ from our own calculations and solid Zr₅SiSb₂ (structure by analogy). At saturation the heat on Si is 0.26 eV, with chemical potentials, counted from the elements at 0 K, of −1.08 eV for B and −1.11 eV for Si, in equilibrium with solid Zr₅BSb₃ from OQMD. That heat depends on how stable solid Zr₅BSb₃ really is, for which only a predicted structure was used. The higher the heat at saturation, the less dissolves there. The other elements' sites weren't calculated, and may be cheaper.", "Relaxing moves the nearest atoms: 6 Zr by 0.17 Å inwards; 2 Si by 0.08 Å outwards. The B stays on the site, and as nearest neighbours has 6 Zr at 2.51 Å and 2 Si at 3.00 Å. By the cell's stress and the host's bulk modulus, each atom of B would shrink the crystal by 7.6 Å³, or 36% of a mean atom's volume. For the fixed cell's strain, 0.01 eV has been taken off its energy there. This state has no moments, and no run started with one on the solute.", "No site between the atoms was calculated, and B usually prefers one in a metal. The cell was relaxed again after the B had been pushed 0.3 Å off its place, so that no symmetry could hold it. That gained no more than 0.02 eV. A lower form may still have been missed. Zero-point motion and the entropy of vibrations are left out."]}, "run_times": {"this_property": ["Choice of a supercell: 2 s on 16 vCPUs (AMD EPYC).", "r²SCAN single point, 5 runs: from 17 s (18 atoms, 384 k-points) to 58 s (54 atoms, 128 k-points) on 16 vCPUs (AMD EPYC), summing to 2.5 min.", "r²SCAN relaxation in a fixed cell, 3 runs (54 atoms, 3×3×3 k-mesh): from 20 s (4 steps) to 88 s (5 steps) on 16 vCPUs (AMD EPYC), summing to 2.2 min.", "Together these used 76 vCPU-minutes.", "Its runs, timed or not, include those on the perfect crystal, but not any shared ones behind its elements' energies and its competing phases."]}}